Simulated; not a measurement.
{"step": "Cu(hfac)2* → Cu(hfac)* + hfac*", "covered_by": "Cu*, 40 in the cell, or 21.9 a nm²", "abbreviations": {"hfac": "hexafluoroacetylacetonate, C5HO2F6"}, "face": "θ-CuAl₂(001)", "about": "Part of a network of reactions for the thermal atomic layer deposition of CuAl2 on itself. The slab was cut from the crystal at rev-vdW-DF2's lattice (a = 6.044, c = 4.870 Å), and is 7.1 Å thick, with its lowest 55% of atoms held and Al outermost. In rev-vdW-DF2 it had the lowest surface energy of 29 endings of 9 low-index faces that aren't polar, each in its smallest cell, at chemical potentials midway between those of the film's equilibria with its two neighbouring solids. In rev-vdW-DF2's tests of this slab with Cl, CO and an adatom, a finer k-mesh than the energies' moved an energy of adsorption by up to 0.07 eV (5.8%), a wider cell (where the site was the same) by 0.02 eV (1.8%), and more held layers by 0.10 eV (8.0%), where the percentages are of those energies' mean size. The film is taken to be this form of the crystal, though it may grow in another, or be amorphous.", "method": "Plane-wave PAW DFT in our DFT code. rev-vdW-DF2 made the structures and vibrations, from starts that learned potentials proposed, and r²SCAN+rVV10, optB88-vdW and RPBE are single points on those structures. optB88-vdW is close kin to rev-vdW-DF2, so their agreement shows little. RPBE has no dispersion, so it binds large fragments too weakly, to the slab and to each other. A star marks what is adsorbed. Energies are electronic, with no zero-point energy unless they say so. PET-MAD ran with D3 dispersion. The slab is Al80Cu30, with its lowest 60 atoms held, in a cell of 1.83 nm² by 27.5 Å, with a dipole correction. Its k-mesh is 2×2 shifted for structures and 3×3 for energies, which are extrapolated from a Gaussian smearing of 0.2 eV. Each energy had a search for lower electronic states. rev-vdW-DF2's also tested for a magnet, and the other methods have spin only where it found one. In a bond or a structure the slab's atoms are marked (s) and the layer's (l), and z is from the slab's highest atom under the layer alone. Atoms count as bonded within 1.22 times the sum of their covalent radii plus 0.1 Å, and hollows of different stacking aren't told apart. Wavenumbers are with the slab held still, so by the reduced mass the stretch of a bond to one of its atoms is too low, by up to about half where that atom is much the lighter. The layer is held still too, so the stretch of a heavy atom's bond to one of its light atoms can be several times too low. The layer serves as the surface. Its atoms stay near their places in the lowest arrangement found in which all touch the slab, and none of the slab's moves by over about 1.8 Å. Each energy is taken against that layer alone. Whatever the equation names is added to the whole layer. Whether such a layer would form, or last at a process's temperature, isn't tested here. Each reactant and product is at its lowest found, in a cell of its own with the whole layer. But Cu(hfac)2* was sought by landing the free molecule, so a lower form may lie behind a barrier. A path may pass through such a form, and the values still count from the given one.", "the_layer_alone_in_rev-vdW-DF2": {"copies_by_their_bonds": {"Cu to 1 Al": 15, "Cu to 4 Al": 12, "Cu to 6 Al and 2 Cu": 3, "Cu to 2 Al": 3, "Cu to 3 Al and 1 Cu": 2, "Cu to 3 Al": 2, "Cu to 7 Al and 2 Cu": 1, "Cu to 6 Al and 1 Cu": 1, "Cu to 6 Al": 1}, "contacts_of_bonding_length_between_copies": {"Cu–Cu": 100}, "it_rebuilds_the_face": "It moves atoms of the slab by up to about 1.6 Å."}, "search": "The learned potential PET-MAD began 32 scans, and refined the lowest. DFT tried 2 of its lowest paths, and a lower one may exist. Moves between sites are taken to be faster than the step.", "known_errors": ["Against 15 barriers of small molecules on Ru, Rh, Ir and NiAl, derived from measurements (three are those of functionals that match molecular beams, one of them RPBE), the mean absolute error was 0.41 eV (46% of the mean size) in rev-vdW-DF2, 0.50 (55%) in r²SCAN+rVV10, 0.35 (39%) in optB88-vdW and 0.16 (18%) in RPBE. On average rev-vdW-DF2 put the 7 from the gas 0.56 eV (77%) too low, the 5 splittings on the surface 0.29 eV (31%) too low and the 3 recombinations 0.28 eV (22%) too high. In rev-vdW-DF2, 29 differences between them of over 0.2 eV (0.87 on average) were 58% off, and 86% had the right sign. So rev-vdW-DF2 missed our pass mark (0.2 eV and 25%, with differences under 50% off and 85% right in sign). RPBE met it. Trends between faces are barely tested. No measured case had a halogen, a precursor or a large ligand, or was on Mo or a silicide.", "In all 26 whole reactions that were checked against tabulated enthalpies (of metal halides, carbonyls and RuO₄), all four methods put the way from the gaseous precursor to the film too far uphill, by a mean 1.6 to 1.9 eV a molecule (47% to 57% of the mean size). Their spread doesn't show this error, and how it's shared among the steps is unknown.", "That check is of clean faces. Among spectators only two values were checked, water's binding among O on Ru and CO's barrier to burning among O on Rh (with 0.44 of a layer, against the measured 0.5), and the mean absolute error was 0.18 eV (20% of the mean size) in rev-vdW-DF2, 0.33 (37%) in r²SCAN+rVV10, 0.18 (21%) in optB88-vdW and 0.27 (30%) in RPBE. These are too few for a pass.", "A lower arrangement may exist. A fragment that is no step's reactant has seldom had such a start.", "Of 161 random states and tops on covered faces, a search twice as long from another seed found one lower by over 0.1 eV for 29 (18%), by 1.12 eV at most, and only a higher one for 25. It found one for 1 of the 2 that had none.", "In 14 random cases with no spin in the narrower cells, VASP's r²SCAN+rVV10 gave the saddles' heights over their two ends within 0.008 eV of this program's on average (1.0% of their mean size), and 0.04 eV at worst."], "outcome": "On the lowest proposed path DFT couldn't converge this step's saddle, so the barrier is only an estimate, which may be too high or too low. The top is no stationary point: DFT relaxed it with its reacting coordinates held where PET-MAD's path was highest, and with springs on any other bond within the adsorbate that was about to part. Its distances from the slab were held too, as a first relaxation slid away from that point or was otherwise unsound. ", "top_above_the_reactants_eV": {"clean": {"r²SCAN+rVV10": 0.54, "optB88-vdW": 0.29, "RPBE": 0.29}}, "top_above_the_free_molecule_eV": {"clean": {"r²SCAN+rVV10": -5.96, "optB88-vdW": -6.31, "RPBE": -2.99}}, "in_rev-vdW-DF2": {"apart": {"Cu(hfac)2*": "Cu to 4 Cu; O to 1 Cu (×3); C to 1 Cu"}, "at_the_top": {"bonds_to_the_slab_Å": {"Cu1–Cu(l)": [2.4, 2.49, 2.62, 2.62, 2.81], "O2–Cu(l)": [2.09, 2.12], "C6–Cu(l)": [2.19], "O7–Cu(l)": [2.1], "O16–Cu(l)": [2.02], "C18–Cu(l)": [2.16]}, "own_bonds_Å": {"O2–C3": 1.28, "C3–C4": 1.41, "C4–C6": 1.42, "C6–O7": 1.28, "C6–C8": 1.54, "C8–F9": 1.35, "C8–F10": 1.34, "C8–F11": 1.36, "C3–C12": 1.54, "C12–F13": 1.35, "C12–F14": 1.35, "C12–F15": 1.36, "O16–C17": 1.27, "C17–C18": 1.42, "C18–C20": 1.43, "Cu1–O21": 2.03, "C20–O21": 1.27, "C20–C22": 1.54, "C22–F23": 1.36, "C22–F24": 1.36, "C22–F25": 1.35, "C17–C26": 1.54, "C26–F27": 1.35, "C26–F28": 1.35, "C26–F29": 1.36}, "bader_charge_e": -1.54, "bader_charges_e": {"Cu1": 0.37, "O2": -1.11, "C3": 0.78, "C4": -0.06, "C6": 0.73, "O7": -1.08, "C8": 1.76, "F9": -0.62, "F10": -0.64, "F11": -0.64, "C12": 1.75, "F13": -0.62, "F14": -0.65, "F15": -0.64, "O16": -1.13, "C17": 0.81, "C18": -0.13, "C20": 0.82, "O21": -1.11, "C22": 1.75, "F23": -0.61, "F24": -0.64, "F25": -0.64, "C26": 1.75, "F27": -0.65, "F28": -0.64, "F29": -0.61}, "work_function_eV": {"the_layer_alone": 4.73, "with_it": 4.96}, "wavenumbers_cm-1": "45i 13 29 34 36 41 42 48 51 52 56 65 67 73 78 88 105 116 125 132 144 155 184 190 208 223 231 243 253 257 273 298 329 331 338 354 362 424 429 437 446 474 474 492 496 548 549 557 561 628 634 639 644 671 684 712 712 778 781 804 819 899 902 1042 1050 1062 1066 1073 1086 1097 1103 1111 1115 1118 1131 1185 1187 1236 1243 1391 1430 1445 1451 1469 1481 3101 3118"}}, "notes": ["The two faces' tops are bound in unlike ways, so their difference includes a change of path."], "doubts": ["Some of these results are doubtful; see the notes after them."], "notes_on_the_results": {"doubts": ["Cu(hfac)2* moves distant atoms of the slab or the layer by up to 0.77 Å, so its energy may include a change of the face itself.", "On PET-MAD 48 of 112 starts of Cu(hfac)2* broke up, so it may split as it lands. Its state is only the lowest that stayed whole.", "On PET-MAD 41 of 112 starts of Cu(hfac)2* on the clean face broke up, so it may split as it lands. Its state is only the lowest that stayed whole.", "The top moves distant atoms of the slab or the layer by up to 0.99 Å, so its energy may include a change of the face itself.", "The top is taken against the reactant's rearranged layer too.", "The layer itself may not last. In rev-vdW-DF2 a structure of it in which one of the slab's atoms left its site lay 0.98 eV lower, and was set aside."]}, "run_times": ["a search for a fragment's layers with the learned potential PET-MAD (153 atoms): 6,309 s on 16 vCPUs (AMD EPYC).", "anneals by molecular dynamics, and relaxations with a learned potential, and not DFT (150 atoms): 49 s on one shared H100.", "relaxations with a learned potential, and not DFT (150 atoms): 2 s on one shared H100.", "rev-vdW-DF2 relaxation of a slab in our DFT code, 5 runs (150 atoms): 313 to 1,062 s each on 16 vCPUs (AMD EPYC, Intel Xeon).", "a run of our DFT code that needed more memory, 4 runs (150 to 179 atoms): 335 to 640 s each on 16 vCPUs (AMD EPYC, Intel Xeon).", "rev-vdW-DF2 single point on a slab in our DFT code, with a search for lower electronic states, 4 runs (150 to 179 atoms): 162 to 579 s each on 32 vCPUs (AMD EPYC, Intel Xeon).", "a search for a fragment's poses with the learned potential PET-MAD (179 atoms): 2,968 s on 16 vCPUs (AMD EPYC).", "a search for a step's saddles with the learned potential PET-MAD (179 atoms): 2,863 s on 16 vCPUs (AMD EPYC).", "rev-vdW-DF2 search for a saddle and its ends in our DFT code, with the learned potential PET-MAD choosing the steps, 2 runs (179 atoms): 8,301 to 20,524 s each on 16 vCPUs (AMD EPYC, Intel Xeon).", "r²SCAN+rVV10 single point on a slab in our DFT code, with a search for lower electronic states, 3 runs (150 to 179 atoms): 371 to 524 s each on 16 vCPUs (AMD EPYC, Intel Xeon).", "optB88-vdW single point on a slab in our DFT code, with a search for lower electronic states, 3 runs (150 to 179 atoms): 139 to 171 s each on 16 vCPUs (AMD EPYC, Intel Xeon).", "RPBE single point on a slab in our DFT code, with a search for lower electronic states, 3 runs (150 to 179 atoms): 89 to 242 s each on 16 vCPUs (AMD EPYC, Intel Xeon).", "rev-vdW-DF2 single point on a slab in our DFT code, with a search for lower electronic states, 2 runs (150 atoms): 130 to 155 s each on 16 vCPUs (Intel Xeon).", "rev-vdW-DF2 relaxation of a held top in our DFT code, with the learned potential PET-MAD choosing the steps, 2 runs (179 atoms): 364 to 400 s each on 16 vCPUs (Intel Xeon).", "rev-vdW-DF2 force constants of an adsorbate by finite differences in our DFT code, 5 runs (179 atoms): 1,450 to 3,668 s each on 16 vCPUs (AMD EPYC, Intel Xeon)."]}